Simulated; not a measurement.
{"material": "amorphous Ge₃₀P₁₀Te₄₃Se₁₇", "nominal_atomic_percent": {"Ge": 30.0, "P": 10.0, "Se": 17.0, "Te": 43.0}, "how_its_cells_were_made": "A learned potential (a NEP) cooled 6 melts of about 100 atoms (starting temperature 1200 K) at 0.7 K/ps, under 0.3 GPa, and another, PET-MAD, annealed them. VASP, in r²SCAN+rVV10 without spin, then relaxed each glass's atoms and volume at 0 K. The melts were cooled under a load, which was chosen to bring six trial glasses near their measured densities. So fast a quench leaves more disorder than a real glass has, and the composition may really crystallise or unmix.", "cells": 6, "density": {"method": "The volume that VASP's r²SCAN+rVV10 gave after the learned potential's quench.", "known_error": "It was about 4% under the measured density in 32 chalcogenide glasses and films.", "g_per_cm3": 4.98}, "thermal_conductivity": {"method": "Calculated by the harmonic theory of Allen and Feldman, in r²SCAN+rVV10 without spin, by our plane-wave PAW DFT code. That relaxed each cell's atoms again at its volume, to 0.003 eV/Å, and found its force constants by perturbation theory, at 300 eV and Γ. They were interpolated to 4×4×4 wavevectors, with the long-ranged forces of the Born charges. Those forces are left out in cells 1, 2, 3 and 5, where the filled and empty levels at that k-point, which may be a defect's, lie within 0.5 eV, and the levels there are smeared by 0.05 eV. A mode's diffusivity sums its couplings to the others by the heat flux, and we gave that sum's delta function a Gaussian's standard deviation of 0.34 to 0.35 meV, which is four spacings of the lower half of the modes. The modes have Bose–Einstein statistics, and the structure is frozen at every temperature. Anharmonicity, the long free paths of sound waves, any electrons' heat and a film's interfaces are left out.", "known_error": "It usually reads low, and it failed its check on changes. For about 35 chalcogenide glasses and films at room temperature, it gave a median of about 0.75 of the measured value, and 0.6 to 1.15 for eight in ten. Most bulk selenides read about 0.7, as did Ge₂Sb₂Te₅, the best-measured film, while one laboratory's films and two Te-rich glasses mostly read high. It followed the changes among bulk Ge–Ga–Se glasses, but among like tellurides it did worse than assuming none. Other temperatures are unchecked, and many such glasses soften or crystallise below 600 K.", "numerical_tests": "In tests on about ten chalcogenide cells, another k-point moved the value at 300 K by up to 4%, and the recommended 500 eV by about 1% at most. Leaving out the Born charges' forces lowered it by 2 to 6%. VASP's force constants, with our own sum, gave 7% more in one cell. Twice the atoms moved GeSe₂'s by −1 ± 3%.", "at_300_k_w_per_m_k": 0.137, "its_standard_error_over_the_cells": 0.002, "by_cell_at_300_k_w_per_m_k": {"1": 0.136, "2": 0.127, "3": 0.142, "4": 0.14, "5": 0.14, "6": 0.135}, "thermal_diffusivity_at_300_k_mm2_per_s": 0.108, "by_temperature_w_per_m_k": {"100 K": 0.127, "150 K": 0.133, "200 K": 0.135, "250 K": 0.136, "300 K": 0.137, "400 K": 0.137, "500 K": 0.137, "600 K": 0.138}}, "minimum_thermal_conductivity": {"method": "Cahill and Pohl's formula, for comparison, with the speeds of sound from Voigt's averages of VASP's r²SCAN+rVV10 elastic constants. For those a learned potential proposed how the ions follow a strain.", "known_error": "It reads high. For about 35 chalcogenides, the value at 300 K was a median 1.3 times the measured one, and 1.1 to 2.1 for eight in ten. Such cells' Young's moduli average about 14% under the measured ones, so the speeds are probably a little low.", "longitudinal_and_transverse_speeds_km_per_s": [2.43, 1.35], "at_300_k_w_per_m_k": 0.28, "at_high_temperature_w_per_m_k": 0.29}, "thermodynamics": {"method": "Our harmonic sums over the same r²SCAN+rVV10 modes of our DFT code, at constant volume.", "known_error": "They weren't checked against measurements. They leave out anharmonicity, expansion, the glass transition and the configurational entropy.", "heat_capacity_j_per_g_k": {"100 K": 0.193, "150 K": 0.225, "200 K": 0.241, "250 K": 0.25, "300 K": 0.255, "400 K": 0.26, "500 K": 0.263, "600 K": 0.264}, "vibrational_entropy_at_300_k_j_per_k_and_mole_of_atoms": 42.9, "zero_point_energy_mev_per_atom": 25.3}, "vibrations": {"method": "Our sums over the same harmonic r²SCAN+rVV10 modes and Allen–Feldman diffusivities of our DFT code, with the cells pooled. A participation ratio is 1 where all atoms share a mode's energy equally.", "known_error": "They weren't checked against measurements. In four cells of various glasses, VASP's wavenumbers agreed within about 5 cm⁻¹ (root mean square). So small a cell describes the lowest band poorly, and overstates a localised mode's participation ratio.", "columns": ["per cent of the modes", "their mean diffusivity in mm²/s", "per cent of the conductivity at 300 K", "their mean participation ratio at Γ", "per cent of the infrared intensity at Γ, by the Born charges of cells 4 and 6"], "by_wavenumber_per_cm": {"0 to 50": [17.9, 0.287, 50.0, 0.39, 4.8], "50 to 100": [30.4, 0.136, 39.9, 0.4, 14.3], "100 to 150": [13.8, 0.043, 5.7, 0.2, 14.2], "150 to 200": [12.6, 0.019, 2.2, 0.12, 20.1], "200 to 250": [12.1, 0.016, 1.7, 0.09, 25.3], "250 to 300": [7.2, 0.007, 0.4, 0.06, 13.3], "300 to 350": [2.4, 0.002, 0.0, 0.04, 3.6], "350 to 400": [1.9, 0.0, 0.0, 0.03, 2.2], "400 to 450": [1.4, 0.001, 0.0, 0.03, 2.1], "450 to 500": [0.2, 0.0, 0.0, 0.02, 0.0]}}, "run_times": ["r²SCAN+rVV10 relaxation, perturbation theory and Allen–Feldman sums in our DFT code, 4 runs (100 atoms): 928 to 1,052 s each on 16 vCPUs (AMD EPYC).", "r²SCAN+rVV10 relaxation, perturbation theory with a field and Allen–Feldman sums in our DFT code, 2 runs (100 atoms): 1,145 to 1,195 s each on 16 vCPUs (AMD EPYC)."]}